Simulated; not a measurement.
{"formula": "CaV4O10", "space_group": "Pmm2", "property": "electric field gradients and quadrupole couplings", "method": {"name": "r²SCAN+U (U = 1 eV on V)", "program": "dft", "known_error": "In our tests on 74 crystals, none a known magnet or with a U, 83 quadrupole couplings lay typically 10% from the measured ones, but small ones can be far off, and in four salts with nearly degenerate d orbitals Fe's Mössbauer splittings were mostly 1.6 to 3 times too large."}, "notes": ["The gradients are for atoms at rest. Vzz is the tensor's principal value of largest size. A coupling is the size of eQVzz/h, for the isotope's tabulated quadrupole moment Q (Stone, IAEA, INDC(NDS)-0833, 2021). A site's number counts its element's sites in the structure's order.", "The gradients are those of the magnetic state, whose order, uneven filling of the orbitals or slight distortion can give a site a gradient or an asymmetry that the structure's symmetry forbids. Where it makes a site's atoms differ, the largest is given. An NQR line leaves out the hyperfine field of that order, which would split it.", "The remaining notes are on the crystal's structure and ground state.", "r²SCAN+U can choose the wrong magnetic order, or give one to a crystal that really has none.", "A U can give moments to a compound with one d electron that really has none, as it does the metal SrVO₃, and VO₂, whose ions really pair.", "With a U, an order of the d orbitals can distort a crystal far more than it really does."], "caution": "Some of these results are doubtful; see the notes after them.", "values": {"sites": {"Ca": {"Vzz_1e21_V_per_m2": -3.16, "asymmetry": 0.04, "isotope": "43Ca", "quadrupole_coupling_size_MHz": 3.12, "highest_NQR_line_MHz": 0.668}, "V1": {"Vzz_1e21_V_per_m2": -1.93, "asymmetry": 0.43, "Vzz_axis": "at 58° to its shortest bond (to O)", "isotope": "51V", "quadrupole_coupling_size_MHz": 2.42, "highest_NQR_line_MHz": 0.51}, "V2": {"Vzz_1e21_V_per_m2": 8.56, "asymmetry": 0.08, "Vzz_axis": "along c (towards a neighbouring O)", "isotope": "51V", "quadrupole_coupling_size_MHz": 10.8, "highest_NQR_line_MHz": 2.3}, "O1": {"Vzz_1e21_V_per_m2": -5.45, "asymmetry": 0.27, "isotope": "17O", "quadrupole_coupling_size_MHz": 3.37, "highest_NQR_line_MHz": 0.998}, "O2": {"Vzz_1e21_V_per_m2": 5.28, "asymmetry": 0.94, "isotope": "17O", "quadrupole_coupling_size_MHz": 3.27, "highest_NQR_line_MHz": 0.873}, "O3": {"Vzz_1e21_V_per_m2": -2.95, "asymmetry": 0.62, "isotope": "17O", "quadrupole_coupling_size_MHz": 1.82, "highest_NQR_line_MHz": 0.514}, "O4": {"Vzz_1e21_V_per_m2": -1.0, "asymmetry": 0.88, "isotope": "17O", "quadrupole_coupling_size_MHz": 0.619, "highest_NQR_line_MHz": 0.167}, "O5": {"Vzz_1e21_V_per_m2": -1.15, "asymmetry": 0.6, "isotope": "17O", "quadrupole_coupling_size_MHz": 0.712, "highest_NQR_line_MHz": 0.201}, "O6": {"Vzz_1e21_V_per_m2": 4.37, "asymmetry": 0.83, "isotope": "17O", "quadrupole_coupling_size_MHz": 2.71, "highest_NQR_line_MHz": 0.736}}}, "structure": {"cell": {"a": 3.578, "b": 11.288, "c": 4.811}, "sites": [["Ca", "1a", 0, 0, 0], ["V", "2g", 0, 0.3491, 0.2209], ["V", "2h", 0.5, 0.1553, 0.4619], ["O", "1b", 0, 0.5, 0.3258], ["O", "1c", 0.5, 0, 0.31], ["O", "2g", 0, 0.1768, 0.3202], ["O", "2g", 0, 0.35, 0.8939], ["O", "2h", 0.5, 0.1276, 0.798], ["O", "2h", 0.5, 0.3217, 0.3333]], "relaxed_in": "r²SCAN+U (U = 1 eV on V)", "starting_structure": "a calculated one from the Alexandria database"}, "ground_state": {"method": "r²SCAN+U", "program": "dft", "energy_above_hull_meV_per_atom": 39, "magnetic_order": "antiferromagnetic"}, "notes_on_the_results": {"notes": ["By Löwdin's projections, V1's d orbitals hold 3.18 electrons, and dxy + dx²−y² − (dxz + dyz)/2 − dz² is −0.01, with z along the axis of Vzz; V2's d orbitals hold 3.25 electrons, and dxy + dx²−y² − (dxz + dyz)/2 − dz² is +0.41, with z along the axis of Vzz. These counts move charge from anions to cations, so they compare only between sites with like neighbours, and to about 0.03 electron. A positive imbalance makes Vzz more positive, but uneven p orbitals, which aren't counted, often outweigh it.", "Where the asymmetry is near 1, Vzz's sign and axis say little.", "The remaining notes are on the crystal's structure and ground state.", "The crystal's relaxation began in space group Amm2 with 15 atoms in the primitive cell, and didn't keep that symmetry.", "Learned potentials relaxed some other structures of this formula and put them higher, and DFT didn't calculate them, so one may still be lower.", "The electrons with a U may settle in several states, and this is the lowest that a search found in this cell."]}, "run_times": {"this_property": ["r²SCAN+U single point with electric field gradients (30 atoms, 96 k-points, spin-polarised): 85 s on 16 vCPUs (AMD EPYC).", "r²SCAN+U single point (30 atoms, 96 k-points, spin-polarised): 2.0 min on 16 vCPUs (AMD EPYC).", "Together these used 55 vCPU-minutes."]}}